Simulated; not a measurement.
{"formula": "Cs2VF6", "space_group": "Immm", "property": "effective masses", "method": {"name": "r²SCAN+U without spin–orbit coupling or phonons, as the bare bands' conductivity masses, averaged over each edge's carriers at 300 K", "program": "The DFT code and BoltzTraP2 26.3.1"}, "notes": ["A carrier's mass is the harmonic mean over directions.", "The distance to the next band is the least at one k-point, among the states within 0.1 eV of the edge.", "A density-of-states mass is that of one band with both spins which would hold as many carriers.", "The moments are held in their order, which a real crystal may have lost at 300 K. Another order, even of nearly the same energy, can halve or double a heavy mass.", "Values are capped at 50 mₑ. A heavier mass is only rough, and the interpolation's noise can make it far too light.", "These masses can depend strongly on the U, and with the same U two codes differed by a quarter in one of our tests. Real carriers in such a crystal may hop as small polarons, which are left out.", "Coordinates of k are in the reciprocal axes of the conventional cell.", "The remaining notes are on the crystal's structure and ground state.", "In our tests on five chlorides and bromides, the gap in r²SCAN with a U was up to 1.5 eV too narrow. We have tested no fluoride, whose gap may be several eV too narrow.", "r²SCAN+U can choose the wrong magnetic order, or give one to a crystal that really has none.", "A U can give moments to a compound with one d electron that really has none, as it does the metal SrVO₃, and VO₂, whose ions really pair.", "With a U, an order of the d orbitals can distort a crystal far more than it really does."], "caution": "Some of these results are doubtful; see the notes after them.", "structure": {"cell": {"a": 6.29, "b": 6.319, "c": 9.144}, "sites": [["Cs", "4i", 0, 0, 0.2495], ["V", "2b", 0, 0.5, 0.5], ["F", "4j", 0.5, 0, 0.2045], ["F", "8n", 0.2962, 0.2089, 0]], "relaxed_in": "r²SCAN+U (U = 1 eV on V)", "starting_structure": "a calculated one from the Materials Cloud three-dimensional crystals database, as copied in the data set Massive Atomic Diversity"}, "values": {"electron_mass_mₑ": "over 50", "electron_masses_by_direction_mₑ": {"along a": 45, "along b": "over 50", "along c": "over 50"}, "electron_density_of_states_mass_mₑ": 13, "effective_density_of_conduction_states_at_300_K_per_cm3": 1.2e+21, "conduction_bottom_at": "zone-boundary point k = (0, 0, 1)", "distance_to_the_next_conduction_band_of_its_spin_eV": 0.0, "distance_to_the_conduction_bottom_of_the_other_spin_eV": 0.72, "hole_mass_mₑ": "over 50", "hole_masses_by_direction_mₑ": {"along a": 23, "along b": "over 50", "along c": "over 50"}, "hole_density_of_states_mass_mₑ": 18, "effective_density_of_valence_states_at_300_K_per_cm3": 1.9e+21, "valence_top_at": "Γ", "distance_to_the_next_valence_band_of_its_spin_eV": 2.82, "distance_to_the_valence_top_of_the_other_spin_eV": 2.78}, "ground_state": {"method": "r²SCAN+U", "program": "dft", "energy_above_hull_meV_per_atom": 0, "magnetic_order": "ferromagnetic", "kind_of_order_is_decided_in_this_method": false}, "notes_on_the_results": {"notes": ["Electrons, whose edge lies at the zone-boundary point k = (0, 0, 1): 44.7 mₑ along a, 51 along b and 73 along c, with a harmonic mean of 54. Their density-of-states mass, that of one band with both spins which would hold as many carriers as all their valleys do, is 12.9 mₑ. At the edge's own wavevector, the next band of its spin lies 0.09 eV higher. Among the states within 0.1 eV of the edge, that vertical distance falls to zero. The other spin's edge lies about 0.72 eV higher.", "Holes, whose edge lies at Γ: 22.9 mₑ along a, 300 along b and 1400 along c, with a harmonic mean of 63. Their density-of-states mass, that of one band with both spins which would hold as many carriers as all their valleys do, is 17.7 mₑ. At the edge's own wavevector, the next band of its spin lies 2.86 eV lower. Among the states within 0.1 eV of the edge, that vertical distance falls to about 2.82 eV. The other spin's edge lies about 2.78 eV lower.", "The gap of these bands, 1.45 eV, is well under HSE06's, 3.33, but HSE06 can overstate the gaps of such compounds, so either may be the nearer.", "A check of the slopes at some points suggests that the interpolation makes the electrons about 9% too heavy.", "The remaining notes are on the crystal's structure and ground state.", "The crystal's structure is within 0.1 Å of space group I4/mmm.", "The crystal's relaxation began in space group Fm-3m with 9 atoms in the primitive cell, and didn't keep that symmetry.", "The magnetic order is undecided, since the lowest states are too close to rank with confidence.", "The gap depends on the order: in r²SCAN+U and on the same k-points, another state, with opposed spins and no net moment, has a gap that is 0.08 eV wider."], "on_the_method": {"known_error": "We have no test on magnets or on bands as narrow as its electrons' and holes', whose masses depend strongly on the functional and the U, and whose real carriers often hop as small polarons."}}, "run_times": {"this_property": ["r²SCAN+U single point with band energies, 4 runs (9 atoms, 6×6×6 k-mesh, spin-polarised): from 9 s (bands at 40 k-points) to 20 s (bands at 320 k-points) on 16 vCPUs (AMD EPYC), summing to 58 s.", "BoltzTraP2, band interpolation and Boltzmann transport (9 atoms, 3 bands, 58 irreducible k-points): 4 s on 4 vCPUs (AMD EPYC).", "Together these used 16 vCPU-minutes."]}}